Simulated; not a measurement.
{"formula": "Na4AgBr5", "space_group": "Immm", "property": "effective masses", "method": {"name": "r²SCAN+rVV10 without spin–orbit coupling or phonons, as the bare bands' conductivity masses, averaged over each edge's carriers at 300 K", "program": "The DFT code and BoltzTraP2 26.3.1", "known_error": "In our tests against HSE06 with spin–orbit coupling, r²SCAN's mean masses were 8% off for the electrons of 12 semiconductors and 13% off for the holes of nine, which were mostly too light."}, "notes": ["A carrier's mass is the harmonic mean over directions.", "The distance to the next band is the least at one k-point, among the states within 0.1 eV of the edge.", "Values are capped at 50 mₑ. A heavier mass is only rough, and the interpolation's noise can make it far too light.", "Coordinates of k are in the reciprocal axes of the conventional cell.", "The remaining notes are on the crystal's structure and ground state.", "r²SCAN+rVV10 puts Cu's and Ag's filled d levels too high, so such a compound's gap is typically 1 to 2 eV too narrow, and can close."], "values": {"electron_mass_mₑ": 0.36, "electron_masses_by_direction_mₑ": {"along a": 0.34, "along b": 0.35, "along c": 0.42}, "electron_density_of_states_mass_mₑ": 0.36, "effective_density_of_conduction_states_at_300_K_per_cm3": 5.3e+18, "conduction_bottom_at": "Γ", "distance_to_the_next_conduction_band_eV": 1.89, "hole_mass_mₑ": 1.4, "hole_masses_by_direction_mₑ": {"along b": 0.49, "along a": 13, "along c": "over 50"}, "hole_density_of_states_mass_mₑ": 6.1, "effective_density_of_valence_states_at_300_K_per_cm3": 3.8e+20, "valence_top_at": "near k = (0.22, 0.5, 0.5)", "distance_to_the_next_valence_band_eV": 0.24}, "structure": {"cell": {"a": 4.154, "b": 5.861, "c": 20.671}, "sites": [["Na", "4i", 0, 0, 0.199], ["Na", "4i", 0, 0, 0.4012], ["Ag", "2a", 0, 0, 0], ["Br", "2d", 0.5, 0, 0.5], ["Br", "4j", 0.5, 0, 0.0972], ["Br", "4j", 0.5, 0, 0.3]], "relaxed_in": "r²SCAN+rVV10", "starting_structure": "a calculated one, made by putting other elements into a structure from the Materials Project or the Crystallography Open Database and relaxing it with the learned potential PET-OMat"}, "ground_state": {"method": "r²SCAN+rVV10", "program": "dft", "energy_above_hull_meV_per_atom": 6, "magnetic_order": "none"}, "notes_on_the_results": {"notes": ["Holes, whose edge lies at a point near k = (0.22, 0.5, 0.5): 0.49 mₑ along b, 12.6 along a and 1200 along c, with a harmonic mean of 1.42. Their density-of-states mass, with all bands and valleys, is 6.13 mₑ. At the edge's own wavevector, the next band lies 0.56 eV lower. Among the states within 0.1 eV of the edge, that vertical distance falls to about 0.24 eV."]}, "run_times": {"this_property": ["r²SCAN+rVV10 single point with band energies, 2 runs (10 atoms, 40 k-points): 7 s (bands at 1 k-point) and 8 s (bands at 48 k-points) on 4 vCPUs (AMD EPYC).", "r²SCAN+rVV10 single point with band energies, 4 runs (10 atoms, 40 k-points): from 10 s (bands at 261 k-points) to 36 s (bands at 320 k-points) on 16 vCPUs (Intel Xeon), summing to 76 s.", "BoltzTraP2, band interpolation and Boltzmann transport (10 atoms, 3 bands, 504 irreducible k-points): 4 s on 4 vCPUs (AMD EPYC).", "Together these used 22 vCPU-minutes."]}}